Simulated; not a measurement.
{"material": "amorphous Ge₄₁As₂₁Se₃₈", "family": "selector and phase-change alloys", "design": {"base": "Ge", "second": "Se", "second_percent": 38, "third": "As", "third_percent": 21, "fourth": null, "fourth_percent": 0}, "nominal_atomic_percent": {"As": 21.0, "Ge": 41.0, "Se": 38.0}, "method": "A learned potential (a NEP) cooled 6 melts of about 100 atoms (starting temperature 1200 K) at 0.7 K/ps, under 0.3 GPa, and another, PET-MAD, annealed them. r²SCAN+rVV10 then relaxed each glass's atoms and volume at 0 K. The melts were cooled under a load, which was chosen to bring six trial glasses near their measured densities. So fast a quench leaves more disorder than a real glass has, and the composition may really crystallise or unmix. The cells were relaxed in r²SCAN+rVV10 at one k-point, without spin, first by VASP and then more tightly by our DFT code, which moved a cell's atoms by up to 0.61 Å. The density, the neighbours, the spectrum and HSE06's levels are our DFT code's, of the cells as it left them. The moduli, the formation energy and any dielectric constant are VASP's, of the cells as VASP had left them. A cell counts as relaxed if no force is over 0.15 eV/Å. A learned potential proposes how the ions follow a strain or a field, and directions in which it slides are pinned. That can leave one cell's modulus a fifth too high. The moduli are Voigt's averages, an upper bound. Neighbours are counted within 0.4 Å of the sum of their covalent radii but not across four-membered rings, and their means are over the atoms. The mean bond length averages each kind of bond's median. The formation energy is from the elements' crystals and molecules, whose runs had their own cutoff and k-meshes, with no correction. The electrons' responses are plain r²SCAN's. The spectrum is our DFT code's, of independent electrons on a 2×2×2 mesh, with the empty bands raised by HSE06's shift. Tauc's line is fitted where α is 100,000 to 400,000 per cm. The index is at 1550 nm, from that spectrum alone. The index leaves out the defects' absorption, below the Tauc gap or under 0.25 eV in r²SCAN. From that cut up to the foot of the range of Tauc's fit, or to 0.2 eV above the cut if that is higher, ε₂ is capped by a curve of Tauc's form, (1 − cut/E)², which is scaled to meet the spectrum there, so that ε₂ falls to zero with no step. That shape is a choice. The index's standard error holds the cut and the cap still. A nearly gapless cell's index can be a fifth from the others'. The gap between a cell's HSE06 levels is left out where its gap at Γ in r²SCAN+rVV10 is under 0.25 eV, as such a cell may have a lower state with spin. In plain r²SCAN the mean gap of the cells whose HSE06 gaps are given is 0.63 eV at Γ, but 0.42 eV on the spectrum's mesh, so a gap at Γ can overstate a cell's band gap.", "check_against_measurements": {"summary": "Against measurements on chalcogenide films and glasses, this method's mean error, and its root-mean-square error in a change, were: density 3% low and 4% (32 cases, and 1 with no value); Young's modulus 14% low and 20% (32 cases); index 7% high and 11% (18 cases); dielectric constant κ 4% high and 24% (8 cases, and 2 with no value); Tauc gap 22% low and 29% (27 cases). Over amorphous materials of all sorts, they were 1% high and 2% for 50 bond lengths, and 1% high and 13% for 53 coordination numbers. Between like materials the Tauc gap did no better than predicting no change. There were too few cases to judge dielectric constant κ. No formation energy or thermal conductivity was compared. The check didn't have the cap on the spectrum, or our DFT code's relaxation, spectra and levels, so the errors with those are untested.", "properties": {"density": {"bar": "met", "least_change_taken_as_resolved": "10%"}, "Young's modulus": {"bar": "missed, with an error in a change of 20%, against a bar of 13% and 44% for predicting no change", "least_change_taken_as_resolved": "22%"}, "refractive index": {"bar": "missed, with an error in a change of 11%, against a bar of 3.5% and 22% for predicting no change", "least_change_taken_as_resolved": "13%"}, "mean bond length": {"bar": "missed, with an error in a change of 2.7% among films, against a bar of 2% and 22% for predicting no change", "least_change_taken_as_resolved": "4%"}, "mean coordination number": {"bar": "missed, with an error in a change of 13% (15% among films), against a bar of 10% and 69% for predicting no change", "least_change_taken_as_resolved": "17%"}}, "failed": {"Tauc gap, between like materials": "an error in a change of 29%, against a bar of 9% and 24% for predicting no change"}}, "density_g_per_cm3": {"mean": 4.758, "standard_error": 0.024, "cells": 6}, "youngs_modulus_gpa": null, "refractive_index": {"mean": 3.44, "standard_error": 0.039, "cells": 6}, "static_dielectric_constant": null, "tauc_gap_ev": {"mean": 0.895, "standard_error": 0.046, "cells": 6}, "mean_coordination": {"mean": 3.027, "standard_error": 0.008, "cells": 6}, "mean_bond_length_angstrom": {"mean": 2.451, "standard_error": 0.003, "cells": 6}, "formation_energy_ev_per_atom": {"mean": -0.062, "standard_error": 0.003, "cells": 6}, "reuss_lower_bound_on_youngs_modulus_gpa": null, "neighbours": {"As": {"As": {"number": 1.095, "median_distance_angstrom": 2.485}, "Ge": {"number": 1.817, "median_distance_angstrom": 2.484}, "Se": {"number": 0.183, "median_distance_angstrom": 2.408}}, "Ge": {"As": {"number": 0.931, "median_distance_angstrom": 2.484}, "Ge": {"number": 0.894, "median_distance_angstrom": 2.518}, "Se": {"number": 1.939, "median_distance_angstrom": 2.416}}, "Se": {"As": {"number": 0.101, "median_distance_angstrom": 2.408}, "Ge": {"number": 2.092, "median_distance_angstrom": 2.416}}}, "spectrum": {"note": "Near and below the gap it includes the defect states that so fast a quench leaves. There one cell's transition can dominate, and so coarse a mesh can exaggerate it. Points that those lowest transitions dominate are left out.", "photon_energy_ev": [0.9, 1.4, 1.9, 2.4, 2.9, 3.4, 3.9], "epsilon_2": [1.57, 3.815, 5.808, 7.775, 9.595, 10.805, 11.832]}, "each_cells_hse06_gap_between_levels_at_gamma_ev": [0.807, 0.707, null, 1.222, 0.992, 0.787], "hse06_shift_of_the_spectrum_ev": 0.353, "each_cells_refractive_index": [3.471, 3.525, 3.264, 3.409, 3.522, 3.44], "notes_on_the_results": {"why_null": "Values of youngs_modulus_gpa, reuss_lower_bound_on_youngs_modulus_gpa and static_dielectric_constant that aren't known to be sound are left out.", "remarks": ["Cell 3 gave no response to a field. As VASP had left it, its gap in r²SCAN is under 0.25 eV, which is too narrow for a finite field.", "Cell 4 gave no response to a field. As VASP had left it, its Born charges missed their sum rule by over 0.1 e an atom, as a stalled run's can, and it is left out.", "HSE06's highest filled and lowest empty levels at Γ may be a defect's.", "HSE06's shift is how much further apart it puts the six levels on each side of the gap, on average, than r²SCAN does.", "Tauc's line is fitted to the cells' mean r²SCAN spectrum of independent electrons, raised by HSE06's shift, where α is 100,000 to 400,000 cm⁻¹.", "The cells that have a spectrum have a mean density of 4.758 g/cm³.", "The index depends on the place and the shape of its cut. With a linear ramp from 0.2 eV below the cut to 0.2 eV above it, in place of the cap, it would be 3.564."]}, "run_times": ["melt and quench on a learned NEP in LAMMPS, and an anneal on PET-MAD-S 1.6, 6 runs (97 to 103 atoms): 974 to 1,254 s each on 4 vCPUs (AMD EPYC).", "r²SCAN+rVV10 relaxation in our DFT code, 6 runs (97 to 103 atoms): 63 to 132 s each on 8 vCPUs (AMD EPYC).", "r²SCAN optical spectrum and HSE06 levels in our DFT code, 6 runs (97 to 103 atoms): 111 to 255 s each on 16 vCPUs (AMD EPYC, Intel Xeon)."]}